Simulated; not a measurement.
{"fragment": "SiH3SiH2", "formula": "Si2H5", "covered_by": "C6H6*, 3 in the cell, or 1.7 a nm²", "abbreviations": {"C6H6": "benzene, C6H6"}, "face": "C54-TiSi₂(111)", "about": "Part of a network of reactions for the thermal atomic layer deposition of TiSi2 on itself. The slab was cut from the crystal at rev-vdW-DF2's lattice (a = 4.805, b = 8.267, c = 8.541 Å), and is 6.9 Å thick, with its lowest 42% of atoms held and Si outermost. In rev-vdW-DF2 it had the lowest surface energy of 26 endings of 9 low-index faces that aren't polar, each in its smallest cell, at chemical potentials midway between those of the film's equilibria with its two neighbouring solids. In rev-vdW-DF2's tests of this slab with Cl, CO and an adatom, a finer k-mesh than the energies' moved an energy of adsorption by up to 0.01 eV (1.1%), a wider cell (where the site was the same) by 0.006 eV (0.5%), and more held layers by 0.04 eV (3.5%), where the percentages are of those energies' mean size. The film is taken to be this form of the crystal, though it may grow in another, or be amorphous.", "method": "Plane-wave PAW DFT in our DFT code. rev-vdW-DF2 made the structures and vibrations, from starts that learned potentials proposed, and r²SCAN+rVV10, optB88-vdW and RPBE are single points on those structures. optB88-vdW is close kin to rev-vdW-DF2, so their agreement shows little. RPBE has no dispersion, so it binds large fragments too weakly, to the slab and to each other. A star marks what is adsorbed. Energies are electronic, with no zero-point energy unless they say so. PET-MAD ran with D3 dispersion. The slab is Ti32Si64, with its lowest 40 atoms held, in a cell of 1.82 nm² by 25 Å, with a dipole correction. Its k-mesh is 2×2 shifted for structures and 2×2 shifted for energies, which are extrapolated from a Gaussian smearing of 0.2 eV. Each energy had a search for lower electronic states. rev-vdW-DF2's also tested for a magnet, and the other methods have spin only where it found one. In a bond or a structure the slab's atoms are marked (s) and the layer's (l), and z is from the slab's highest atom under the layer alone. Atoms count as bonded within 1.22 times the sum of their covalent radii plus 0.1 Å, and hollows of different stacking aren't told apart. Wavenumbers are with the slab held still, so by the reduced mass the stretch of a bond to one of its atoms is too low, by up to about half where that atom is much the lighter. The layer is held still too, so the stretch of a heavy atom's bond to one of its light atoms can be several times too low. The layer's copies are spectators, and whatever the equation names is added to them. Every structure has that same count, which stay whole on the slab but are arranged anew, and its energy is taken against the layer alone, as its own search arranged it, which needn't be the lowest way. What is added can squeeze the spectators into the rest of a small cell, which can cost more than on a wide face at this coverage. Only a metal atom that is added, bare or in a complex, may bond to spectators, and not if one of its ligands is their like. Any other bond to one counts as another species, and so as another step. Whether such a layer would form, or last at a process's temperature, isn't tested here.", "the_layer_alone_in_rev-vdW-DF2": {"copies_by_their_bonds": {"no bond to the slab": 3}}, "known_errors": ["Against 9 binding energies of H, O and small molecules on Ru, Rh and Ir, derived from measurements, the mean absolute error was 0.33 eV (29% of the mean size) in rev-vdW-DF2, 0.49 (43%) in r²SCAN+rVV10, 0.33 (29%) in optB88-vdW and 0.29 (25%) in RPBE. In rev-vdW-DF2, all of them were too strong. RPBE's error is mostly that of NH₃ and two alkanes, which it binds too weakly or not at all. In rev-vdW-DF2, 7 differences between them of over 0.2 eV (0.61 on average) were 25% off, and 100% had the right sign. So rev-vdW-DF2 missed our pass mark (0.2 eV and 25%, with differences under 50% off and 85% right in sign). Trends between faces are barely tested. No measured case had a halogen, a precursor or a large ligand, or was on Mo or a compound.", "That check is of clean faces. Among spectators only two values were checked, water's binding among O on Ru and CO's barrier to burning among O on Rh (with 0.44 of a layer, against the measured 0.5), and the mean absolute error was 0.18 eV (20% of the mean size) in rev-vdW-DF2, 0.33 (37%) in r²SCAN+rVV10, 0.18 (21%) in optB88-vdW and 0.27 (30%) in RPBE. These are too few for a pass.", "A lower arrangement may exist. A fragment that is no step's reactant has seldom had such a start.", "Of 161 random states and tops on covered faces, a search twice as long from another seed found one lower by over 0.1 eV for 29 (18%), by 1.12 eV at most, and only a higher one for 25. It found one for 1 of the 2 that had none.", "In 14 random cases with no spin in the narrower cells, VASP's r²SCAN+rVV10 gave the saddles' heights over their two ends within 0.008 eV of this program's on average (1.0% of their mean size), and 0.04 eV at worst."], "search": "The learned potential PET-MAD relaxed 72 starts, and then 32 changes to the lowest. Some were set aside, as it bonded to a spectator (9 starts); it broke up (1 start). Another learned potential relaxed the lowest again. DFT relaxed 4 of the proposed structures.", "reaction": "2 SiH4(g) → SiH3SiH2* + 1.5 H2(g)", "its_energy_eV": {"covered": {"rev-vdW-DF2": -0.6, "r²SCAN+rVV10": -0.59, "optB88-vdW": -0.6, "RPBE": 0.3, "range": "0.90 eV, 172% of their mean size (0.01 eV without RPBE)", "signs": "differ, but only by RPBE's"}, "clean": {"rev-vdW-DF2": -0.53, "r²SCAN+rVV10": -0.53, "optB88-vdW": -0.48, "RPBE": 0.12}}, "rise_from_the_clean_face_eV": {"rev-vdW-DF2": -0.07, "r²SCAN+rVV10": -0.06, "optB88-vdW": -0.12, "RPBE": 0.18, "range": "0.30 eV, 279% of their mean size (0.06 eV without RPBE)", "signs": "differ, but only by RPBE's"}, "in_rev-vdW-DF2": {"bonded": "Si to 1 Si and 1 Ti; H to 1 Ti", "bonded_on_the_clean_face": "Si to 1 Si and 1 Ti; H to 1 Ti", "bonds_to_the_slab_Å": {"Si1–Si(s)": [2.36], "Si1–Ti(s)": [2.84], "H3–Ti(s)": [2.14]}, "own_bonds_Å": {"Si1–H2": 1.5, "Si1–H3": 1.55, "Si1–Si4": 2.35, "Si4–H5": 1.49, "Si4–H6": 1.5, "Si4–H7": 1.5}, "bader_charge_e": -0.21, "bader_charges_e": {"Si1": 1.06, "H2": -0.63, "H3": -0.66, "Si4": 1.96, "H5": -0.65, "H6": -0.65, "H7": -0.64}, "work_function_eV": {"the_layer_alone": 4.35, "with_it": 4.39}, "wavenumbers_cm-1": "60 72 114 143 160 246 404 429 467 471 646 686 831 859 903 911 1818 2099 2121 2137 2150", "to_the_nearest_spectators_Å": ["Si4–H(l) 3.21", "Si1–H(l) 3.31", "Si4–H(l) 3.80"], "structure_Å": "Si1 0.00 0.00 1.53; H2 -1.16 -0.59 2.28; H3 -0.43 1.46 1.24; Si4 1.90 0.01 2.91; H5 3.14 0.44 2.19; H6 1.70 0.90 4.09; H7 2.09 -1.39 3.42; Ti(s) -0.49 1.40 -0.90; Si(s) 0.27 -1.00 -0.59; H(l) 2.63 3.12 3.11; H(l) -2.01 1.51 3.68; H(l) 4.71 -2.51 2.45"}, "notes": ["Some of the clean face's values are from a cell of another width."], "run_times": ["a search for a fragment's layers with the learned potential PET-MAD (192 atoms): 5,663 s on 16 vCPUs (AMD EPYC).", "anneals by molecular dynamics, and relaxations with a learned potential, and not DFT (132 atoms): 143 s on one shared H100.", "relaxations with a learned potential, and not DFT, 2 runs (132 to 139 atoms): 1 to 3 s each on one shared H100.", "rev-vdW-DF2 relaxation of a slab in our DFT code, 8 runs (132 to 139 atoms): 178 to 464 s each on 16 vCPUs (AMD EPYC, Intel Xeon).", "rev-vdW-DF2 single point on a slab in our DFT code, with a search for lower electronic states, 3 runs (132 to 139 atoms): 32 to 394 s each on 16 vCPUs (AMD EPYC, Intel Xeon).", "a search for a fragment's poses with the learned potential PET-MAD (103 atoms): 373 s on 16 vCPUs (Intel Xeon).", "a search for a fragment's poses among spectators with the learned potential PET-MAD (139 atoms): 773 s on 16 vCPUs (Intel Xeon).", "r²SCAN+rVV10 single point on a slab in our DFT code, with a search for lower electronic states, 2 runs (132 to 139 atoms): 161 to 311 s each on 16 vCPUs (AMD EPYC, Intel Xeon).", "optB88-vdW single point on a slab in our DFT code, with a search for lower electronic states, 2 runs (132 to 139 atoms): 44 to 52 s each on 16 vCPUs (AMD EPYC).", "RPBE single point on a slab in our DFT code, with a search for lower electronic states, 2 runs (132 to 139 atoms): 50 to 92 s each on 16 vCPUs (AMD EPYC, Intel Xeon).", "rev-vdW-DF2 force constants of an adsorbate by finite differences in our DFT code, 2 runs (139 atoms): 280 to 356 s each on 16 vCPUs (AMD EPYC)."]}